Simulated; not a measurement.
{"formula": "Ca4MgIn5", "space_group": "P4/mmm", "property": "orbital make-up of the electronic states", "method": {"name": "r²SCAN, with Löwdin's projections of the states", "program": "our DFT code", "known_error": "In our tests on 61 crystals, our DFT code and VASP agreed within 0.05 eV on a centre and 1 point on a share nine times in ten, but another choice of orbitals often changes a share by 10 to 60% of itself, and typically moves a centre by 0.1 eV, or by 0.3 for an early metal's d and 0.7 for a metal's p."}, "notes": ["Our DFT code projects the states on free atoms' orbitals, made orthogonal by Löwdin's method, and our own script averages over energy, so counts and shares are approximate.", "A shell's centre is the mean energy of the middle 80% of its filled states, over all its element's atoms, and its marks are the means around their 10% and 90% points. Its count includes its share of the bonds, so a formally empty shell has one too.", "Energies are from the Fermi level, and states are counted down to −17 eV. A shell may have gaps between its marks, so its centre is a mean and needn't be a level. Weight in a distant band can pull a mark far out, and the centre too.", "Densities of states are of both spins, and are converged to about 5%, except beside narrow peaks and in dips. Those at the Fermi level are averaged over about 0.1 eV, so beside a steep edge they take in its tail.", "The rest of the states lies in shells that aren't named, such as most elements' outer s, or in no orbital, as between the atoms. Most metals' empty p shells aren't projected on, so their neighbours' counts and shares take in part of that weight.", "The empty d shell of Ca is projected on for the shares, and not for the counts.", "The d shell of Ca is wide enough to take in part of the neighbours' states, so its weight at the Fermi level can be too high.", "These states are calculated without spin–orbit coupling, which would split In 5p."], "structure": {"cell": {"a": 3.726, "c": 19.491}, "sites": [["Ca", "2g", 0, 0, 0.1907], ["Ca", "2g", 0, 0, 0.3979], ["Mg", "1a", 0, 0, 0], ["In", "1d", 0.5, 0.5, 0.5], ["In", "2h", 0.5, 0.5, 0.0846], ["In", "2h", 0.5, 0.5, 0.2962]], "relaxed_in": "r²SCAN", "starting_structure": "a calculated one from the Alexandria database"}, "values": {"filled_shells": {"In 5s": {"electrons_per_atom": 1.6, "centre_eV": -5.27, "lower_mark_eV": -7.0, "upper_mark_eV": -2.1}, "In 5p": {"electrons_per_atom": 2.7, "centre_eV": -1.83, "lower_mark_eV": -5.0, "upper_mark_eV": -0.4}}, "states_at_the_fermi_level_per_eV_per_atom": 0.42, "mean_states_per_eV_per_atom_in_ranges_from_the_fermi_level": {"−1.5 to 0 eV": 0.53, "−0.3 to 0 eV": 0.48, "0 to 0.3 eV": 0.36, "0 to 1.5 eV": 0.47}, "shares_at_the_fermi_level_percent": {"In 5p": 58, "Ca 3d": 31, "In 5s": 6, "the rest": 5}, "states_at_the_fermi_level_per_eV_per_atom_of_its_element": {"Ca 3d": 0.32, "In 5s": 0.051, "In 5p": 0.48}}, "ground_state": {"method": "r²SCAN", "program": "our DFT code", "energy_above_hull_meV_per_atom": 46, "magnetic_order": "none"}, "notes_on_the_results": {"notes": ["Within 1.5 eV of the Fermi level the density of states, per eV and atom and averaged over about 0.1 eV, is highest (0.72) at the lower end of that range. Within 1.5 eV of the Fermi level it is lowest (0.34) at +0.25 eV."]}, "run_times": {"this_property": ["Our DFT code, r²SCAN single point with density of states, 2 runs (10 atoms, 300 k-points, 1,296-point k-mesh for the density of states): 20 to 22 s each on 16 vCPUs (AMD EPYC).", "Of these, the runs added for the analysis of the shells (methods run: r²SCAN) used 5.3 vCPU-minutes.", "Of these, the runs added for the analysis of the Fermi level (methods run: r²SCAN) used 5.9 vCPU-minutes.", "A calculation may also rest on runs that weren't added for it."]}}